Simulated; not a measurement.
{"material": "amorphous SiO₂/largely crystalline HfO₂ with an oxide layer of 75% Eu and 25% Rb", "family": "dipole layers between amorphous silica and largely crystalline hafnia", "design": {"dopant": "Rb", "codopant": "Eu", "share": 75}, "added_cations_1e14_per_cm2": {"Eu": 5.44, "Rb": 1.81}, "method": "Learned potentials made this structure. NEP89 quenched the two films, and PET-MAD relaxed them, and then, with every mass set to 25 u, melted the middle of the stack at 5000 K, held it at 3200 K for 4.5 ps, cooled it to 1400 K in 9 ps and then to 100 K, and relaxed it. r²SCAN in VASP at 420 eV (PAW, Γ point, dipole correction) then relaxed it for up to 12 steps, towards 0.12 eV/Å. Atoms tagged 0 stayed where the potentials put them, and those tagged 2 moved as one body. A threshold shift is the vacuum step of a blank, which is the same stack with a layer of HfO₂, less this stack's. The learned potential is poor for open 4f shells, so it melted Y in place of Eu, and only the DFT relaxation tells the two apart. There Eu is trivalent, with its 4f electrons held in the core, so their levels are left out of the gap. Our DFT code has no PAW file of Eu, Gd or Yb with 4f in the core, so VASP calculated these cells. The undoped ones are our DFT code's.", "check_against_measurements": "This method missed its check: for six elements, differences between mean shifts were 0.32 V off, where 0.25 was allowed and predicting no change gives 0.44. That supports a large change's direction, and not its size. The other quantities are unchecked. No measured shift was compared for Eu. No measured shift was compared for Rb.", "limits": "There is no silicon channel, gate metal or fixed charge, and the layer was put at the interface by hand. The potentials have no explicit long-range electrostatics. PET-MAD's energies favour large dipoles more than r²SCAN's do, so it probably exaggerates differences between layers. The slab's free faces can set its gap. The melt's height is fixed by an assumed volume for each oxide, which the added thickness mostly repeats.", "note": "This is one small glass. Its step scatters from glass to glass by 0.6 to 1.2 V, depending on the layer, so only the mean of many is a prediction. A state's shares are of its weight inside VASP's PAW spheres, and another division would give other shares.", "zero_of_the_shifts": "The blank only adds HfO₂ to HfO₂, which should shift nothing, yet its vacuum step lies 0.26 ± 0.05 V from that of the stack with no layer, for an unknown cause. So the zero of these shifts is unsure by about that much, and those from the blank were mostly more negative than the measured ones.", "threshold_shift_of_all_cells_V": {"mean": -0.809, "standard_error": 0.083, "cells": 127, "mean_from_the_stack_with_no_layer": -0.547}, "r2SCAN": {"vacuum_step_hafnia_less_silica_eV": -1.442, "slab_gap_eV": 4.306, "highest_filled_state_shares": {"O": 0.89, "Si": 0.0, "Hf": 0.02, "Eu": 0.09, "Rb": 0.0}, "lowest_empty_state_shares": {"O": 0.14, "Si": 0.0, "Hf": 0.86, "Eu": 0.0, "Rb": 0.0}, "threshold_shift_V": 0.152, "largest_force_left_eV_per_angstrom": 0.174, "dopants": {"Eu": {"effective_coordination_number": 5.2, "oxygen_bond_angstrom": 2.292, "share_of_its_oxygens_on_Si": 0.54, "share_of_its_oxygens_on_Hf": 0.5}, "Rb": {"effective_coordination_number": 6.06, "oxygen_bond_angstrom": 2.953, "share_of_its_oxygens_on_Si": 0.93, "share_of_its_oxygens_on_Hf": 0.07}}, "Si_O_Si_bridges": 41, "oxygens_on_one_Si": 14, "O_O_bonds": 0}, "structure_from_the_learned_potentials": {"cell_angstrom": [10.5, 10.5, 29.0], "elements": "O Si O Si O O O Si Si Si Si O O O O O O O Si O O O O O O O O Si Si O O O Si Si Si Si O O O O O Si O Si Si O O Si O O O Si Si Si O O Si O O O O O O O O O O Si Si O O Si O O O Hf Hf O O O O Hf Hf O O Hf O O O Hf Hf O Hf O O O O O O Hf Hf Hf O Hf Hf O O O O O O O O O Hf Hf Hf O O O O Hf Hf O O O Hf O O Hf O Hf Hf O Hf O O O O Hf O O O O O Eu Rb O O O O O Eu O Eu Eu O Eu Eu O Rb O", "tags": "000111001000100001110011001000101100001100001110000111111100111110111110122111221122221221111121112222111211111111122221222222111121212122122222111111111111111111", "positions_angstrom": [[5.39, 8.342, 5.651], [2.246, 3.444, 5.735], [2.34, 6.485, 7.719], [3.604, 9.131, 10.65], [9.349, 5.116, 10.642], [8.315, 8.244, 14.116], [1.194, 2.421, 5.018], [0.856, 8.887, 6.234], [8.973, 4.103, 9.39], [4.861, 2.137, 6.35], [2.404, 6.354, 6.09], [0.125, 1.775, 7.343], [9.496, 9.427, 10.529], [1.341, 10.381, 5.796], [5.27, 7.155, 7.967], [6.27, 3.005, 6.362], [5.158, 4.375, 8.21], [6.519, 2.005, 12.081], [2.657, 1.683, 10.446], [6.425, 6.246, 14.575], [3.773, 2.955, 5.443], [7.704, 4.504, 8.246], [2.291, 0.815, 14.135], [3.484, 3.034, 9.989], [3.962, 6.274, 5.722], [1.108, 8.76, 7.831], [2.53, 8.222, 9.836], [6.443, 4.4, 7.215], [5.823, 9.786, 6.265], [7.312, 9.922, 5.676], [7.418, 0.359, 10.137], [1.628, 7.661, 5.495], [7.226, 4.845, 14.938], [2.608, 3.798, 12.278], [0.986, 2.712, 8.323], [5.941, 8.342, 8.823], [6.418, 5.698, 6.222], [5.719, 9.681, 7.894], [3.437, 0.279, 10.389], [1.376, 0.609, 16.472], [4.353, 1.982, 7.901], [0.433, 1.247, 5.839], [5.031, 0.62, 5.792], [8.786, 10.09, 6.229], [1.629, 10.183, 15.076], [5.077, 8.615, 10.164], [3.495, 8.984, 12.23], [1.553, 7.498, 8.733], [9.752, 8.802, 5.966], [9.444, 0.815, 5.377], [1.853, 4.984, 5.4], [5.497, 2.915, 13.08], [0.351, 5.811, 10.969], [6.906, 7.781, 14.855], [2.178, 2.248, 11.887], [4.304, 3.845, 12.329], [7.143, 1.874, 10.57], [6.603, 3.866, 13.766], [0.121, 3.906, 8.97], [8.699, 10.322, 7.844], [7.517, 8.344, 9.181], [6.045, 2.578, 9.697], [8.804, 5.079, 14.773], [0.522, 6.633, 9.574], [1.409, 1.649, 9.451], [2.088, 3.343, 7.334], [1.651, 4.806, 11.321], [8.398, 9.748, 9.394], [4.726, 3.059, 8.996], [8.492, 2.758, 10.216], [0.172, 6.799, 12.213], [5.295, 6.881, 6.365], [3.524, 0.608, 20.148], [7.708, 0.522, 23.978], [7.38, 9.272, 22.165], [4.71, 5.625, 19.883], [7.374, 0.486, 18.344], [0.66, 7.546, 20.186], [10.149, 0.527, 23.927], [4.851, 9.278, 21.969], [0.72, 2.239, 18.388], [10.051, 1.678, 16.753], [1.018, 4.022, 22.454], [2.457, 4.02, 23.98], [4.898, 7.526, 23.927], [8.854, 5.772, 23.554], [6.038, 3.991, 20.222], [7.708, 4.022, 23.982], [2.131, 2.272, 22.166], [9.839, 2.416, 19.907], [7.193, 7.482, 18.52], [6.175, 2.179, 18.299], [7.242, 4.09, 18.354], [6.062, 0.53, 20.295], [2.458, 0.521, 23.98], [8.491, 5.825, 18.146], [7.371, 7.779, 16.429], [0.784, 0.495, 20.334], [7.38, 2.273, 22.167], [3.602, 5.771, 23.555], [3.603, 9.27, 23.554], [6.268, 4.023, 22.455], [0.538, 5.481, 18.318], [9.762, 5.794, 19.852], [9.848, 9.232, 19.857], [2.13, 9.272, 22.165], [8.757, 2.611, 18.012], [5.682, 7.558, 20.213], [8.665, 4.061, 20.048], [0.763, 3.987, 20.342], [8.761, 0.624, 19.803], [3.558, 3.9, 20.067], [8.53, 9.073, 18.295], [3.097, 6.009, 18.812], [4.712, 2.24, 19.758], [1.017, 0.522, 22.454], [8.854, 2.272, 23.555], [10.149, 4.027, 23.924], [10.103, 2.279, 21.97], [0.538, 9.494, 18.237], [7.709, 7.522, 23.979], [1.018, 7.522, 22.452], [8.853, 9.272, 23.554], [2.458, 7.52, 23.978], [10.102, 9.281, 21.968], [10.101, 5.781, 21.968], [4.753, 9.452, 19.842], [8.544, 7.466, 20.13], [6.926, 4.19, 16.374], [2.105, 4.087, 18.641], [2.13, 5.77, 22.165], [2.06, 0.468, 18.709], [6.267, 7.522, 22.454], [3.247, 2.187, 18.158], [6.267, 0.521, 22.453], [5.951, 5.782, 18.342], [7.38, 5.771, 22.168], [10.149, 7.527, 23.925], [3.166, 9.171, 18.614], [3.603, 2.271, 23.556], [4.853, 2.278, 21.971], [4.898, 4.026, 23.927], [4.899, 0.523, 23.926], [4.851, 5.78, 21.97], [0.189, 9.689, 14.477], [9.364, 8.804, 16.176], [9.626, 3.135, 12.909], [2.145, 4.367, 16.648], [4.733, 1.923, 14.097], [8.495, 0.435, 16.533], [0.134, 2.929, 15.451], [2.165, 4.094, 13.784], [4.235, 10.165, 13.88], [0.413, 7.295, 16.282], [1.715, 7.553, 18.061], [9.807, 8.661, 12.574], [6.047, 9.403, 18.3], [10.494, 5.193, 16.146], [2.542, 2.674, 15.362], [5.734, 8.78, 14.465], [3.626, 6.651, 13.877], [2.794, 9.103, 15.285]]}, "structure_after_r2SCAN": {"cell_angstrom": [10.5, 10.5, 29.0], "elements": "O Si O Si O O O Si Si Si Si O O O O O O O Si O O O O O O O O Si Si O O O Si Si Si Si O O O O O Si O Si Si O O Si O O O Si Si Si O O Si O O O O O O O O O O Si Si O O Si O O O Hf Hf O O O O Hf Hf O O Hf O O O Hf Hf O Hf O O O O O O Hf Hf Hf O Hf Hf O O O O O O O O O Hf Hf Hf O O O O Hf Hf O O O Hf O O Hf O Hf Hf O Hf O O O O Hf O O O O O Eu Rb O O O O O Eu O Eu Eu O Eu Eu O Rb O", "tags": "000111001000100001110011001000101100001100001110000111111100111110111110122111221122221221111121112222111211111111122221222222111121212122122222111111111111111111", "positions_angstrom": [[5.39, 8.342, 5.651], [2.246, 3.444, 5.735], [2.34, 6.485, 7.719], [3.596, 9.078, 10.677], [9.323, 5.149, 10.613], [8.152, 8.302, 14.106], [1.194, 2.421, 5.018], [0.856, 8.887, 6.234], [8.97, 4.109, 9.384], [4.861, 2.137, 6.35], [2.404, 6.354, 6.09], [0.125, 1.775, 7.343], [9.554, 9.402, 10.47], [1.341, 10.381, 5.796], [5.27, 7.155, 7.967], [6.27, 3.005, 6.362], [5.158, 4.375, 8.21], [6.419, 2.064, 12.003], [2.672, 1.675, 10.479], [6.246, 6.318, 14.54], [3.773, 2.955, 5.443], [7.704, 4.504, 8.246], [2.176, 0.874, 14.121], [3.585, 2.969, 10.039], [3.962, 6.274, 5.722], [1.108, 8.76, 7.831], [2.537, 8.206, 9.823], [6.443, 4.4, 7.215], [5.823, 9.786, 6.265], [7.312, 9.922, 5.676], [7.48, 0.348, 10.204], [1.628, 7.661, 5.495], [7.076, 4.926, 14.865], [2.567, 3.848, 12.266], [0.986, 2.712, 8.323], [5.941, 8.342, 8.823], [6.418, 5.698, 6.222], [5.719, 9.681, 7.894], [3.41, 0.242, 10.509], [1.292, 0.702, 16.48], [4.353, 1.982, 7.901], [0.433, 1.247, 5.839], [5.031, 0.62, 5.792], [8.786, 10.09, 6.229], [1.511, 10.276, 15.088], [5.078, 8.622, 10.164], [3.477, 8.855, 12.246], [1.553, 7.498, 8.733], [9.752, 8.802, 5.966], [9.444, 0.815, 5.377], [1.853, 4.984, 5.4], [5.42, 2.979, 13.017], [0.325, 5.83, 10.947], [6.766, 7.829, 14.872], [2.148, 2.293, 11.881], [4.252, 3.926, 12.29], [7.157, 1.877, 10.55], [6.526, 3.92, 13.703], [0.121, 3.906, 8.97], [8.699, 10.322, 7.844], [7.516, 8.354, 9.181], [6.143, 2.51, 9.536], [8.643, 5.18, 14.68], [0.499, 6.645, 9.552], [1.464, 1.657, 9.433], [2.088, 3.343, 7.334], [1.621, 4.825, 11.28], [8.419, 9.744, 9.388], [4.77, 3.038, 8.991], [8.506, 2.773, 10.237], [0.144, 6.799, 12.207], [5.295, 6.881, 6.365], [3.42, 0.699, 20.103], [7.563, 0.584, 23.929], [7.235, 9.334, 22.116], [4.611, 5.671, 19.858], [7.2, 0.468, 18.326], [0.515, 7.655, 20.167], [10.004, 0.589, 23.878], [4.706, 9.341, 21.92], [0.651, 2.275, 18.406], [9.96, 1.787, 16.764], [0.873, 4.084, 22.405], [2.312, 4.083, 23.931], [4.753, 7.589, 23.878], [8.709, 5.834, 23.505], [5.912, 4.048, 20.185], [7.563, 4.084, 23.933], [1.986, 2.334, 22.117], [9.717, 2.572, 19.866], [7.055, 7.546, 18.509], [6.182, 2.263, 18.286], [7.145, 4.179, 18.289], [5.944, 0.566, 20.234], [2.313, 0.583, 23.931], [8.405, 5.922, 18.106], [7.257, 7.787, 16.441], [0.67, 0.496, 20.302], [7.235, 2.336, 22.118], [3.458, 5.834, 23.506], [3.458, 9.333, 23.505], [6.123, 4.086, 22.406], [0.459, 5.594, 18.418], [9.611, 5.908, 19.851], [9.757, 9.33, 19.815], [1.985, 9.334, 22.116], [8.9, 3.111, 17.818], [5.545, 7.616, 20.184], [8.515, 4.159, 20.045], [0.65, 4.034, 20.328], [8.681, 0.808, 19.63], [3.455, 3.943, 20.035], [8.368, 9.161, 18.318], [3.024, 6.046, 18.783], [4.62, 2.31, 19.702], [0.872, 0.584, 22.405], [8.709, 2.335, 23.506], [10.004, 4.09, 23.875], [9.958, 2.342, 21.921], [0.396, 9.569, 18.169], [7.564, 7.584, 23.93], [0.873, 7.585, 22.403], [8.708, 9.334, 23.505], [2.313, 7.583, 23.929], [9.957, 9.344, 21.919], [9.956, 5.843, 21.92], [4.604, 9.509, 19.814], [8.398, 7.544, 20.106], [6.775, 4.3, 16.323], [1.988, 4.175, 18.653], [1.985, 5.833, 22.116], [1.95, 0.543, 18.689], [6.122, 7.584, 22.405], [3.194, 2.246, 18.103], [6.122, 0.584, 22.404], [5.869, 5.843, 18.334], [7.236, 5.834, 22.119], [10.004, 7.59, 23.876], [3.04, 9.262, 18.601], [3.458, 2.334, 23.507], [4.708, 2.34, 21.922], [4.753, 4.088, 23.878], [4.754, 0.586, 23.877], [4.706, 5.843, 21.921], [0.068, 9.8, 14.48], [9.256, 8.88, 16.178], [9.586, 3.248, 12.905], [1.949, 4.45, 16.687], [4.653, 2.002, 14.045], [8.358, 0.611, 16.608], [0.042, 2.938, 15.396], [2.134, 4.145, 13.771], [4.141, 10.219, 13.832], [0.233, 7.277, 16.24], [1.634, 7.596, 17.943], [9.728, 8.677, 12.57], [5.879, 9.414, 18.258], [10.14, 5.148, 16.306], [2.527, 2.743, 15.41], [5.604, 8.87, 14.61], [3.327, 6.694, 14.122], [2.634, 9.158, 15.331]]}, "run_times": ["melt and quench of 2 cells with the learned potential PET-MAD, 64 runs (162 atoms): 2,958 to 5,435 s each on 4 vCPUs (AMD EPYC, Intel Xeon).", "r²SCAN relaxation in VASP, 127 runs (162 atoms): 1,085 to 6,194 s each on 16 vCPUs (AMD EPYC, Intel Xeon).", "HSE06 single point in VASP, 4 runs (162 atoms): 1,265 to 1,934 s each on 16 vCPUs (AMD EPYC, Intel Xeon)."]}